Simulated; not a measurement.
{"material": "amorphous SiO₂/largely crystalline HfO₂ with an oxide layer of 50% Ce and 50% Ge", "family": "dipole layers between amorphous silica and largely crystalline hafnia", "design": {"dopant": "Ge", "codopant": "Ce", "share": 50}, "added_cations_1e14_per_cm2": {"Ce": 3.63, "Ge": 3.63}, "method": "Learned potentials made this structure. NEP89 quenched the two films, and PET-MAD relaxed them, and then, with every mass set to 25 u, melted the middle of the stack at 5000 K, held it at 3200 K for 4.5 ps, cooled it to 1400 K in 9 ps and then to 100 K, and relaxed it. r²SCAN at 500 eV (PAW, Γ point, dipole correction) then relaxed it for up to 12 steps, towards 0.12 eV/Å. Atoms tagged 0 stayed where the potentials put them, and those tagged 2 moved as one body. The undoped stacks' and crystalline oxides' values were calculated beforehand in the DFT code, with the same PAW files. A threshold shift is the vacuum step of a blank, which is the same stack with a layer of HfO₂, less this stack's.", "check_against_measurements": "This method missed its check: for six elements, differences between mean shifts were 0.32 V off, where 0.25 was allowed and predicting no change gives 0.44. That supports a large change's direction, and not its size. The other quantities are unchecked. No measured shift was compared for Ce. No measured shift was compared for Ge.", "limits": "There is no silicon channel, gate metal or fixed charge, and the layer was put at the interface by hand. The potentials have no explicit long-range electrostatics. PET-MAD's energies favour large dipoles more than r²SCAN's do, so it probably exaggerates differences between layers. The slab's free faces can set its gap. The melt's height is fixed by an assumed volume for each oxide, which the added thickness mostly repeats.", "note": "This is one small glass. Its step scatters from glass to glass by 0.6 to 1.2 V, depending on the layer, so only the mean of many is a prediction. A state's shares are as the DFT code divides it among the atoms, and another division would give other shares.", "zero_of_the_shifts": "The blank only adds HfO₂ to HfO₂, which should shift nothing, yet its vacuum step lies 0.26 ± 0.05 V from that of the stack with no layer, for an unknown cause. So the zero of these shifts is unsure by about that much, and those from the blank were mostly more negative than the measured ones.", "threshold_shift_of_all_cells_V": {"mean": -0.392, "standard_error": 0.061, "cells": 122, "mean_from_the_stack_with_no_layer": -0.126}, "r2SCAN": {"vacuum_step_hafnia_less_silica_eV": -0.978, "slab_gap_eV": 0.967, "highest_filled_state_shares": {"O": 0.95, "Si": 0.0, "Hf": 0.05, "Ge": 0.0, "Ce": 0.0}, "lowest_empty_state_shares": {"O": 0.05, "Si": 0.0, "Hf": 0.0, "Ge": 0.0, "Ce": 0.94}, "threshold_shift_V": -1.408, "largest_force_left_eV_per_angstrom": 0.1, "dopants": {"Ce": {"effective_coordination_number": 4.72, "oxygen_bond_angstrom": 2.217, "share_of_its_oxygens_on_Si": 0.3, "share_of_its_oxygens_on_Hf": 0.6}, "Ge": {"effective_coordination_number": 3.99, "oxygen_bond_angstrom": 1.755, "share_of_its_oxygens_on_Si": 0.31, "share_of_its_oxygens_on_Hf": 0.5}}, "Si_O_Si_bridges": 42, "oxygens_on_one_Si": 12, "O_O_bonds": 0}, "structure_from_the_learned_potentials": {"cell_angstrom": [10.5, 10.5, 30.0], "elements": "O Si Si Si O O O Si O O O Si Si O Si O Si Si Si O Si O O Si O O O Si Si O O O O O Si O O Si O O Si O O O O Si O O Si O O O O Si O Si O O O Si Si O O Si O O O O O O O O Hf O O Hf O O O O Hf O O Hf Hf O Hf O O O Hf O Hf O O O O O Hf O Hf O O O Hf O O Hf O O Hf Hf O O Hf O O O O Hf Hf O O O O Hf O Hf O O Hf O O O Hf O O O Hf O Hf O O Hf O O O Ge O Ce Ge O O O O O Ce Ge O Ce O O O O O Ge O Ce", "tags": "111000111110010001101110010110011100010110000011001010110000011100100001212122111212211222111112212121112212111121222211221111222212112222221121111111111111111111111111", "positions_angstrom": [[2.846, 5.409, 12.058], [3.92, 4.229, 11.775], [6.761, 6.905, 9.386], [1.159, 3.825, 6.285], [6.919, 7.622, 6.301], [6.469, 1.469, 6.522], [9.994, 4.408, 10.281], [8.366, 4.446, 10.442], [3.471, 0.307, 13.639], [7.336, 0.94, 11.463], [2.808, 7.81, 10.428], [8.874, 3.632, 6.611], [10.361, 4.846, 8.786], [10.329, 9.756, 14.827], [3.841, 4.795, 6.089], [1.033, 4.197, 7.872], [7.846, 0.888, 7.2], [8.241, 1.336, 10.192], [3.174, 9.419, 10.398], [4.77, 3.497, 5.69], [6.548, 5.894, 12.114], [9.805, 0.862, 10.381], [1.799, 3.546, 18.874], [8.081, 8.376, 7.185], [1.217, 0.791, 8.522], [7.596, 5.532, 9.515], [1.856, 8.238, 7.703], [8.688, 9.6, 14.814], [0.508, 10.48, 9.719], [8.982, 2.022, 6.904], [10.392, 9.069, 9.155], [1.835, 5.164, 20.791], [6.306, 7.063, 10.964], [5.409, 4.779, 12.064], [2.26, 1.358, 7.419], [3.602, 4.779, 7.688], [3.718, 9.927, 8.913], [4.055, 9.336, 13.128], [2.317, 4.683, 5.497], [7.956, 2.937, 10.132], [4.24, 1.776, 13.802], [7.567, 8.204, 8.744], [1.594, 2.268, 6.271], [10.159, 4.002, 5.659], [4.715, 6.122, 5.768], [6.066, 3.047, 6.573], [0.535, 2.161, 14.839], [8.392, 2.442, 13.475], [0.318, 7.854, 8.178], [0.245, 6.421, 8.952], [7.08, 3.786, 18.867], [8.157, 9.908, 6.644], [9.023, 5.992, 18.384], [4.162, 3.597, 8.631], [4.556, 3.646, 18.745], [7.368, 1.244, 13.064], [7.372, 3.883, 6.049], [3.384, 2.216, 8.232], [7.768, 0.681, 8.785], [3.17, 9.232, 7.536], [5.41, 7.195, 6.777], [3.922, 3.857, 10.191], [8.4, 8.016, 14.798], [0.563, 8.571, 15.709], [5.585, 6.609, 8.292], [2.811, 0.039, 6.643], [4.304, 9.67, 11.526], [9.612, 7.793, 7.058], [8.996, 4.578, 7.933], [4.389, 8.449, 6.845], [5.712, 3.369, 8.145], [6.78, 6.397, 13.602], [4.185, 0.083, 24.074], [2.922, 8.152, 13.169], [5.658, 0.084, 22.69], [8.61, 0.138, 20.478], [2.893, 8.841, 24.447], [8.178, 7.083, 22.495], [1.774, 9.004, 20.887], [4.037, 6.638, 18.521], [0.575, 1.926, 19.136], [8.181, 3.584, 22.496], [4.267, 8.614, 20.66], [4.186, 3.584, 24.077], [6.77, 5.337, 22.981], [6.926, 9.295, 20.862], [2.813, 7.274, 17.045], [5.653, 7.085, 22.687], [0.086, 1.834, 24.498], [0.086, 8.835, 24.5], [5.615, 5.409, 19.09], [9.607, 5.164, 20.736], [8.202, 4.47, 17.189], [7.048, 1.848, 20.807], [9.688, 3.517, 18.596], [2.932, 0.085, 22.489], [5.333, 8.833, 24.503], [2.264, 0.795, 18.346], [9.438, 3.584, 24.078], [7.843, 0.598, 18.644], [1.519, 5.338, 22.976], [1.846, 1.766, 20.81], [4.291, 5.38, 20.629], [9.202, 8.616, 20.15], [1.523, 1.836, 22.974], [0.402, 7.087, 22.685], [3.7, 2.095, 15.309], [6.773, 1.834, 22.983], [2.507, 8.565, 18.62], [9.612, 1.997, 20.67], [0.484, 8.781, 19.031], [8.477, 6.768, 20.241], [5.658, 3.585, 22.69], [6.991, 5.366, 20.788], [1.522, 8.836, 22.973], [0.407, 0.086, 22.684], [0.084, 5.336, 24.5], [5.331, 5.335, 24.503], [10.459, 0.069, 19.619], [3.201, 3.568, 20.362], [9.435, 7.085, 24.077], [8.184, 0.078, 22.497], [1.499, 5.916, 17.436], [4.299, 1.679, 20.397], [0.764, 6.997, 19.795], [3.1, 10.482, 20.137], [2.93, 3.586, 22.493], [9.44, 0.082, 24.076], [8.144, 5.337, 24.451], [8.146, 1.836, 24.452], [8.404, 3.561, 20.434], [2.89, 5.34, 24.446], [4.245, 6.914, 15.72], [10.472, 4.387, 13.168], [6.771, 8.835, 22.98], [2.926, 7.094, 22.491], [0.405, 3.587, 22.685], [2.894, 1.837, 24.446], [4.182, 7.086, 24.075], [5.334, 1.834, 24.503], [0.508, 5.162, 19.017], [2.099, 9.099, 15.957], [8.144, 8.834, 24.453], [2.872, 7.062, 20.326], [0.615, 7.128, 15.003], [1.75, 10.182, 10.738], [5.858, 1.57, 13.6], [8.599, 1.065, 17.109], [10.34, 1.216, 17.237], [9.71, 6.271, 13.624], [2.251, 7.068, 11.945], [9.152, 4.49, 15.382], [5.038, 10.156, 18.804], [6.578, 5.595, 16.971], [5.32, 8.911, 14.022], [8.037, 10.209, 16.164], [1.924, 0.988, 15.967], [9.777, 3.217, 14.261], [6.589, 7.372, 19.132], [6.156, 7.392, 15.395], [0.527, 7.044, 12.138], [10.374, 8.534, 17.167], [8.0, 5.092, 11.899], [7.709, 2.483, 16.673], [3.727, 2.9, 12.709], [5.727, 8.798, 19.712], [8.011, 10.363, 13.592], [5.79, 1.853, 18.871]]}, "structure_after_r2SCAN": {"cell_angstrom": [10.5, 10.5, 30.0], "elements": "O Si Si Si O O O Si O O O Si Si O Si O Si Si Si O Si O O Si O O O Si Si O O O O O Si O O Si O O Si O O O O Si O O Si O O O O Si O Si O O O Si Si O O Si O O O O O O O O Hf O O Hf O O O O Hf O O Hf Hf O Hf O O O Hf O Hf O O O O O Hf O Hf O O O Hf O O Hf O O Hf Hf O O Hf O O O O Hf Hf O O O O Hf O Hf O O Hf O O O Hf O O O Hf O Hf O O Hf O O O Ge O Ce Ge O O O O O Ce Ge O Ce O O O O O Ge O Ce", "tags": "111000111110010001101110010110011100010110000011001010110000011100100001212122111212211222111112212121112212111121222211221111222212112222221121111111111111111111111111", "positions_angstrom": [[2.908, 5.466, 12.073], [3.951, 4.269, 11.763], [6.762, 6.911, 9.38], [1.159, 3.825, 6.285], [6.919, 7.622, 6.301], [6.469, 1.469, 6.522], [10.006, 4.414, 10.284], [8.38, 4.464, 10.444], [3.461, 0.385, 13.632], [7.31, 0.994, 11.443], [2.857, 7.831, 10.423], [8.874, 3.632, 6.611], [10.361, 4.846, 8.786], [10.326, 9.89, 14.742], [3.841, 4.795, 6.089], [1.033, 4.197, 7.872], [7.846, 0.888, 7.2], [8.24, 1.356, 10.18], [3.175, 9.447, 10.394], [4.77, 3.497, 5.69], [6.571, 5.923, 12.106], [9.798, 0.87, 10.377], [1.798, 3.771, 18.828], [8.081, 8.376, 7.185], [1.217, 0.791, 8.522], [7.612, 5.549, 9.516], [1.856, 8.238, 7.703], [8.691, 9.701, 14.785], [0.502, 10.483, 9.717], [8.982, 2.022, 6.904], [10.392, 9.069, 9.155], [1.847, 5.395, 20.73], [6.313, 7.083, 10.955], [5.452, 4.788, 12.047], [2.26, 1.358, 7.419], [3.602, 4.779, 7.688], [3.718, 9.927, 8.913], [4.056, 9.421, 13.113], [2.317, 4.683, 5.497], [7.972, 2.959, 10.11], [4.245, 1.838, 13.788], [7.567, 8.204, 8.744], [1.594, 2.268, 6.271], [10.159, 4.002, 5.659], [4.715, 6.122, 5.768], [6.066, 3.047, 6.573], [0.534, 2.288, 14.794], [8.389, 2.492, 13.458], [0.318, 7.854, 8.178], [0.245, 6.421, 8.952], [7.09, 4.024, 18.813], [8.157, 9.908, 6.644], [9.021, 6.218, 18.328], [4.162, 3.597, 8.631], [4.561, 3.872, 18.707], [7.356, 1.3, 13.038], [7.372, 3.883, 6.049], [3.384, 2.216, 8.232], [7.768, 0.681, 8.785], [3.17, 9.232, 7.536], [5.41, 7.195, 6.777], [3.93, 3.878, 10.188], [8.411, 8.115, 14.808], [0.589, 8.734, 15.628], [5.585, 6.609, 8.292], [2.811, 0.039, 6.643], [4.299, 9.752, 11.515], [9.612, 7.793, 7.058], [8.996, 4.578, 7.933], [4.389, 8.449, 6.845], [5.712, 3.369, 8.145], [6.801, 6.475, 13.574], [4.187, 0.336, 24.019], [2.954, 8.211, 13.155], [5.66, 0.337, 22.634], [8.643, 0.356, 20.441], [2.895, 9.094, 24.392], [8.18, 7.335, 22.44], [1.78, 9.253, 20.822], [4.042, 6.87, 18.479], [0.559, 2.169, 19.101], [8.183, 3.836, 22.441], [4.281, 8.87, 20.61], [4.187, 3.836, 24.022], [6.772, 5.589, 22.926], [6.935, 9.539, 20.796], [2.819, 7.471, 17.005], [5.655, 7.338, 22.632], [0.088, 2.086, 24.442], [0.088, 9.088, 24.445], [5.609, 5.631, 19.052], [9.608, 5.424, 20.679], [8.221, 4.67, 17.158], [7.052, 2.098, 20.733], [9.692, 3.748, 18.551], [2.934, 0.337, 22.434], [5.335, 9.085, 24.447], [2.265, 1.03, 18.249], [9.439, 3.836, 24.022], [7.859, 0.777, 18.605], [1.521, 5.591, 22.92], [1.86, 2.0, 20.742], [4.302, 5.614, 20.587], [9.222, 8.841, 20.084], [1.525, 2.088, 22.919], [0.403, 7.34, 22.629], [3.71, 2.182, 15.294], [6.775, 2.086, 22.927], [2.523, 8.815, 18.549], [9.62, 2.234, 20.627], [0.499, 9.009, 18.982], [8.458, 7.012, 20.192], [5.659, 3.838, 22.635], [6.992, 5.6, 20.73], [1.524, 9.089, 22.918], [0.408, 0.338, 22.629], [0.086, 5.588, 24.445], [5.333, 5.588, 24.448], [10.489, 0.301, 19.573], [3.204, 3.801, 20.314], [9.437, 7.337, 24.022], [8.185, 0.33, 22.442], [1.497, 6.136, 17.397], [4.31, 1.905, 20.34], [0.809, 7.234, 19.75], [3.109, 10.711, 20.097], [2.932, 3.839, 22.438], [9.442, 0.334, 24.021], [8.146, 5.589, 24.396], [8.148, 2.089, 24.397], [8.413, 3.808, 20.393], [2.892, 5.593, 24.391], [4.228, 7.045, 15.681], [10.462, 4.468, 13.105], [6.773, 9.087, 22.925], [2.928, 7.346, 22.436], [0.407, 3.839, 22.63], [2.896, 2.09, 24.391], [4.184, 7.339, 24.02], [5.336, 2.086, 24.448], [0.517, 5.4, 18.984], [2.119, 9.278, 15.869], [8.146, 9.086, 24.398], [2.888, 7.304, 20.286], [0.628, 7.284, 14.946], [1.739, 10.179, 10.739], [5.859, 1.633, 13.598], [8.595, 1.233, 17.063], [10.333, 1.426, 17.197], [9.721, 6.37, 13.593], [2.298, 7.11, 11.939], [9.159, 4.607, 15.322], [5.047, 10.39, 18.721], [6.592, 5.781, 16.902], [5.331, 9.032, 14.004], [8.062, 10.369, 16.12], [1.91, 1.152, 15.982], [9.76, 3.318, 14.207], [6.574, 7.605, 19.066], [6.155, 7.496, 15.366], [0.574, 7.082, 12.118], [10.427, 8.749, 17.099], [8.021, 5.122, 11.899], [7.712, 2.663, 16.658], [3.736, 2.954, 12.701], [5.735, 9.043, 19.647], [7.983, 10.408, 13.55], [5.822, 2.076, 18.841]]}, "run_times": ["melt and quench of 2 cells with the learned potential PET-MAD, 64 runs (168 atoms): 2,917 to 5,629 s each on 4 vCPUs (AMD EPYC, Intel Xeon).", "r²SCAN relaxation, 128 runs (168 atoms): 474 to 12,619 s each on 16 vCPUs (AMD EPYC, Intel Xeon).", "HSE06 single point, 4 runs (168 atoms): 518 to 1,249 s each on 16 vCPUs (AMD EPYC, Intel Xeon)."]}